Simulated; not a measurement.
{"formula": "Bi14MoO24", "space_group": "I4/m", "property": "effective masses", "method": {"name": "r²SCAN without spin–orbit coupling or phonons, as the bare bands' conductivity masses, averaged over each edge's carriers at 300 K", "program": "The DFT code and BoltzTraP2 26.3.1"}, "notes": ["A carrier's mass is the harmonic mean over directions.", "The distance to the next band is the least at one k-point, among the states within 0.1 eV of the edge.", "A density-of-states mass gives the effective density of states at 300 K, and can lie under the conductivity mass where a band isn't parabolic.", "Spin–orbit coupling on its heavy atoms can change the masses markedly.", "Coordinates of k are in the reciprocal axes of the conventional cell."], "caution": "Some of these results are doubtful; see the notes after them.", "values": {"electron_mass_mₑ": 0.79, "electron_masses_by_direction_mₑ": {"in the ab plane": 0.89, "along c": 0.64}, "electron_density_of_states_mass_mₑ": 0.68, "effective_density_of_conduction_states_at_300_K_per_cm3": 1.4e+19, "conduction_bottom_at": "Γ", "distance_to_the_next_conduction_band_eV": 1.92, "hole_mass_mₑ": 3.8, "hole_masses_by_direction_mₑ": {"in the ab plane": 3.0, "along c": 7.9}, "hole_density_of_states_mass_mₑ": 13, "effective_density_of_valence_states_at_300_K_per_cm3": 1.1e+21, "valence_top_at": "near k = (0, 0, 0.55)", "distance_to_the_next_valence_band_eV": 0.0}, "structure": {"cell": {"a": 8.642, "c": 17.093}, "sites": [["Bi", "4e", 0, 0, 0.3444], ["Bi", "8h", 0.2033, 0.4394, 0], ["Bi", "16i", 0.1094, 0.7046, 0.1678], ["Mo", "2a", 0, 0, 0], ["O", "8g", 0, 0.5, 0.1209], ["O", "8h", 0.0491, 0.2067, 0], ["O", "16i", 0.0809, 0.2541, 0.2538], ["O", "16i", 0.1381, 0.177, 0.418]], "relaxed_in": "r²SCAN", "starting_structure": "a calculated one from the Materials Project"}, "ground_state": {"method": "r²SCAN", "program": "dft", "energy_above_hull_meV_per_atom": 110, "magnetic_order": "none"}, "notes_on_the_results": {"notes": ["Two bands meet at the valence top, to within 5 meV.", "The gap of these bands, 0.27 eV, is well under HSE06's with spin–orbit coupling, 0.64, so their edges may be other states than the real ones, or have other shapes.", "The remaining notes are on the crystal's structure and ground state.", "The crystal lies 110 meV per atom above another structure of this formula, one from the Materials Project in space group P1.", "The ground state's band edges weren't searched for again with spin–orbit coupling, so its gap with that may be too wide.", "In r²SCAN, a gap as narrow as this crystal's is often half the real one, or less."], "on_the_method": {"known_error": "We have no test on bands as narrow as its holes', whose masses depend strongly on the functional, and whose real carriers often hop as small polarons."}}, "run_times": {"this_property": ["r²SCAN single point with band energies, 6 runs (39 atoms, 36 k-points): from 7 s (bands at 1 k-point) to 98 s (bands at 320 k-points) on 16 vCPUs (AMD EPYC), summing to 5.8 min.", "BoltzTraP2, band interpolation and Boltzmann transport (39 atoms, 11 bands, 402 irreducible k-points): 4 s on 4 vCPUs (AMD EPYC).", "Together these used 92 vCPU-minutes."]}}